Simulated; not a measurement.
{"formula": "MgGa5", "space_group": "C2/m", "property": "optical response and colour of a metal", "method": {"name": "r²SCAN", "program": "dft", "known_error": "In our tests on 21 metals, its reflectance near 633 nm missed the measured one by 4 percentage points in the median, but by 19 to 28 in copper, TiN and AuAl₂, and in an earlier test by 38 in VN."}, "notes": ["The spectrum is that of independent particles, without local fields or spin–orbit coupling. The free electrons' damping isn't calculated, but taken as 0.1 eV. The transitions between bands are smeared by 0.1 eV, and their lifetimes, which would smooth peaks and dips, are left out.", "A reflectance is a flat surface's at normal incidence, and the colour is that of its mirror reflection in daylight. They and ε are means over polarisations. The film is free-standing and has that mean ε, and the sunlight is AM1.5G. The sphere is far smaller than the wavelength, and a value for a range is a mean over photon energy.", "The lowest plasmon is taken as the first energy at which ε₁ rises through zero with an ε₂ under 2, or under 5 if that zero is sharp. The strongest peak of energy loss can lie far higher. Over 8 eV ε₁ often grazes zero, so the plasmon can be many eV wide, and another zero could have counted. Its energy hasn't been tested against measurement."], "values": {"unscreened_plasma_energy_of_free_electrons_eV": 9.55, "least_unscreened_plasma_energy_over_polarisations_eV": 9.15, "polarisation_of_plasmon_and_onset": "in the direction in which the crystal conducts best", "lowest_plasmon_eV": 13.62, "interband_onset_eV": null, "reflectance_percent": {"450 nm": 87, "550 nm": 88, "633 nm": 86, "650 nm": 86}, "permittivity_at_633_nm": {"ε1": -44, "ε2": 27}, "interband_ε2": {"0.5 eV": 179, "0.75 eV": 115, "1 eV": 79, "1.25 eV": 50, "1.5 eV": 36, "2 eV": 25, "3 eV": 7.8, "5 eV": 1.7}, "plasmonic_quality_−ε1/ε2_at_633_nm": 1.6, "colour_CIELAB": {"L*": 95, "a*": -1, "b*": 0, "C*": 1}, "sunlight_absorbed_by_an_opaque_piece_percent": 12, "daylight_through_a_10_nm_film_percent": 10, "width_of_hyperbolic_range_eV": 0.0, "absorption_of_a_small_sphere_in_water_um2_per_um3": {"400 to 700 nm": 3.9, "700 to 1350 nm": 0.99}, "mean_interband_ε2_from_800_to_2500_nm": 86}, "structure": {"cell": {"a": 10.449, "b": 4.053, "c": 5.69, "beta": 115.25}, "sites": [["Mg", "2a", 0, 0, 0], ["Ga", "2c", 0, 0, 0.5], ["Ga", "4i", 0.3349, 0, 0.1172], ["Ga", "4i", 0.3429, 0, 0.6089]], "relaxed_in": "r²SCAN", "starting_structure": "a calculated one from the Alexandria database"}, "ground_state": {"method": "r²SCAN", "program": "dft", "energy_above_hull_meV_per_atom": 102, "magnetic_order": "none"}, "notes_on_the_results": {"notes": ["The free electrons' plasma energy is 9.55 eV (10.2 at 16° from a, 9.2 at 41° from c and 9.2 along b). The plasmon is given for light polarised in the direction in which the crystal conducts best. With the transitions between bands, the lowest plasmon lies at 13.62 eV, where that polarisation's ε₁ rises through zero and ε₂, with the free electrons' part, is 0.10.", "For light polarised in the direction in which the crystal conducts best, the ε₂ of the transitions between bands is already over 1 at 0.3 eV, the lowest energy that is looked at, so no onset is given. A clear window, in which it stays under 1 just above the plasmon, is looked for only where the plasmon lies under 5 eV.", "At 633 nm, depending on the polarisation, the reflectance runs from 85 to 87%, a contrast of 3 points by the unrounded values.", "The absorption of a small sphere of it in water has no strong, clear peak between 0.5 and 5 eV, but rises to 41 μm² per μm³ by 5 eV. The sphere's plasmon needs ε₁ near −3.5 and a small ε₂."]}, "run_times": {"this_property": ["r²SCAN single point with independent-particle optics (6 atoms, 600 k-points, 72 bands, k·p interpolation between the k-points): 96 s on 4 vCPUs (AMD EPYC)."]}}